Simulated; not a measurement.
{"material": "ScB₁₂ on AlGaN₂(000-1)", "family": "contacts to nitride semiconductors", "design": {"semiconductor": "AlGaN2", "face": "(000-1)", "contact": "ScB12"}, "name": "ScB₁₂ on AlGaN₂(000-1)", "semiconductor": "AlGaN2", "semiconductor_face": "(000-1)", "contact": "ScB12", "contact_structure": "relaxed from COD 1511397", "contact_space_group": "Fm-3m", "spin": "none, so any magnetic order is left out", "terminating_element": null, "segregated_element": null, "method": "Periodic cells of alternating semiconductor and contact, each with two interfaces and its own orientation of the contact, which takes the strain. The learned potential PET-MAD chose each cell's endings and arrangement. Our DFT code then relaxed all but the semiconductor's middle in r²SCAN (PAW, 480 eV). A barrier joins r²SCAN's Fermi level to the bulk's HSE06 band edges through the electrostatic potential in that middle, with spin–orbit coupling in the valence edge. It is the named face's, and the interface energy is the mean of that face's and the opposite one's. The interface energy is against the bulk semiconductor and the strained contact, whose strain energy is the learned potential's, at the chemical potentials given, which are in the middle of any range that is left free, and against the pure element for any added atoms. That with no reservoir has each cell at the potentials that favour it least, of those that the two crystals allow with the difference between the two mixed elements held as given. A relaxation has settled once its forces are under 0.12 eV/Å and the next step promises under 0.03 eV, or once they are under 0.35 eV/Å and two steps have gained under 0.03 eV.", "check_against_measurements": {"summary": "This method failed its comparison with measurements on such contacts. Against published electron barriers of 13 contacts on GaN and AlN, it was 1.16 eV off (root mean square), though studies of n-type and p-type layers differ by more than that among themselves. Within one study, the difference between two contacts was 1.00 eV off, which is worse than the 0.42 eV of predicting none. AlGaN₂, BN, most compounds and interface energies are unchecked. That comparison came before the search was made to favour stoichiometric faces, and a rerun of most of its cases was still worse than predicting none. The calculated gaps of GaN and AlN are 3.15 and 5.61 eV, against a measured 3.43 (Liu et al., MRS Proceedings) and 6.02 (Physical Review B 82, 075208, 2010). So these values are this method's, and aren't known to be a real contact's.", "properties": {}}, "notes": ["with one cell, the barrier is that of the arrangement found, and another search could give a different one", "across this face the ordered alloy is a stack of pure planes, and each face is tried with only three of its four endings, so which parent compound's layer the contact meets, and a surplus of up to a plane, needn't be a preference", "on this polar face the barrier is rough, as the potential's slope in the semiconductor's middle is followed in a straight line to the face", "every interface is clean and at 0 K; the search lets the outer 3 to 4 Å of each crystal mix, which for a reactive metal can take up most or all of the contact, as that may be only 11 Å thick", "the search is short and can miss the lowest arrangement, and the barriers have no image lowering or band bending", "the k-mesh is shifted to leave out the zone's centre, so states at a band's very edge aren't sampled; a negative barrier means that the Fermi level lies in the band, and its size is rough", "VASP supplied the band edges' small steps from the k-mesh to the true extrema, and the spin–orbit shift", "the two mixed elements' chemical potentials differ as the energies of formation of AlN and GaN do, or as nearly as the contact allows", "in choosing the cells, any more or less N than a stoichiometric face has was priced at whichever end of the semiconductor's range of chemical potentials favours it least", "AlGaN₂ is an ordered crystal, which stands for the alloy with equal parts", "the search could add or remove outer atoms, so the element that meets the contact needn't be the one that usually ends this face"], "caution": "Some of these results are doubtful; see the notes after them.", "electron_barrier_eV": 0.9, "hole_barrier_eV": 3.28, "hse06_band_gap_eV": 4.18, "interface_energy_J_per_m2": 0.47, "interface_energy_with_no_reservoir_J_per_m2": 1.42, "values_are": "means over the cells", "cells_without_a_result": 0, "barrier_standard_error_eV": 0.27, "barrier_standard_error_is": "from the 0.27 eV by which such a contact's cells usually scatter", "chemical_potentials_against_the_elements_eV": {"Al": -2.6, "Ga": -0.65, "N": -0.65, "Sc": -1.49, "B": -0.12}, "cells": [{"contact_face": "(111)", "contact_strains_percent": [4.1, 4.1], "area_angstrom2": 25.7, "formula": "Al12B39Ga12N27Sc4", "electron_barrier_eV": 0.9, "hole_barrier_eV": 3.28, "interface_energy_J_per_m2": 0.47, "rough_electron_barrier_at_the_opposite_face_eV": -0.72, "k_mesh": [6, 6, 1], "largest_force_eV_per_angstrom": 0.104, "relaxation_settled": true, "thickest_mixed_layer_angstrom": 0.0, "contact_atoms": 43, "contact_atoms_over_3.6_angstrom_from_the_semiconductors": 25, "structure_from_the_learned_potential": {"lattice_angstrom": [[4.718, 2.724, 0.0], [-4.718, 2.724, 0.0], [-0.026, 0.004, 35.214]], "species": ["B", "B", "B", "B", "B", "B", "B", "B", "B", "Sc", "B", "B", "B", "Sc", "N", "N", "N", "Ga", "Ga", "Ga", "N", "N", "N", "Al", "Al", "Al", "N", "N", "N", "Ga", "Ga", "Ga", "N", "N", "N", "Al", "Al", "Al", "N", "N", "N", "Ga", "Ga", "Ga", "N", "N", "N", "Al", "Al", "Al", "N", "N", "N", "Ga", "Ga", "Ga", "N", "N", "N", "Al", "Al", "Al", "N", "N", "N", "B", "B", "B", "B", "B", "B", "B", "B", "B", "B", "B", "B", "Sc", "B", "B", "B", "B", "B", "B", "B", "B", "B", "B", "B", "B", "Sc", "B", "B", "B"], "cartesian_positions_angstrom": [[-1.494, 4.486, -13.529], [1.571, 4.598, -13.536], [0.04, 3.601, -13.428], [-0.054, 1.731, -13.496], [-3.145, 3.643, -13.427], [3.131, 3.571, -13.393], [2.366, 1.978, -12.07], [1.819, 3.771, -12.067], [0.536, 2.414, -12.057], [-4.712, 2.728, -11.355], [-1.754, 3.719, -10.646], [-2.34, 2.068, -10.643], [-0.618, 2.388, -10.642], [1.574, 2.721, -9.953], [-3.024, 3.241, -9.861], [-1.292, 1.206, -9.861], [-0.398, 3.725, -9.857], [-0.134, 3.693, -7.914], [-1.45, 0.994, -7.915], [-3.129, 3.482, -7.914], [1.575, 2.723, -7.547], [0.002, -0.001, -7.231], [-1.571, 2.723, -7.172], [-1.57, 2.723, -5.308], [0.001, -0.0, -5.338], [1.574, 2.723, -5.434], [-3.149, 3.651, -4.838], [-1.588, 0.892, -4.838], [0.022, 3.625, -4.838], [-3.145, 3.632, -2.846], [-1.573, 0.908, -2.846], [0.0, 3.632, -2.846], [-1.573, 2.724, -2.178], [0.0, 0.0, -2.178], [1.573, 2.724, -2.178], [-1.573, 2.724, -0.286], [0.0, 0.0, -0.286], [1.573, 2.724, -0.286], [-3.145, 3.632, 0.286], [-1.573, 0.908, 0.286], [0.0, 3.632, 0.286], [-3.145, 3.632, 2.252], [-1.573, 0.908, 2.252], [0.0, 3.632, 2.252], [-1.573, 2.724, 2.919], [0.0, 0.0, 2.919], [1.573, 2.724, 2.919], [-1.572, 2.724, 4.819], [0.001, 0.001, 4.8], [1.574, 2.724, 4.801], [-3.155, 3.636, 5.394], [-1.572, 0.897, 5.395], [0.009, 3.638, 5.394], [0.022, 3.648, 7.342], [1.548, 0.922, 7.343], [3.147, 3.605, 7.343], [-1.573, 2.725, 7.916], [1.571, 2.725, 8.075], [-0.0, 0.001, 8.091], [-1.571, 2.725, 9.74], [1.573, 2.725, 9.974], [-4.718, 2.725, 9.997], [-1.585, 0.978, 10.507], [-3.079, 3.607, 10.509], [-0.054, 3.587, 10.515], [-1.597, 1.638, 11.896], [-2.497, 3.288, 11.9], [-0.624, 3.237, 11.905], [-0.109, 1.826, 13.168], [-1.55, 4.438, 13.178], [-3.081, 1.878, 13.199], [1.404, 0.952, 13.3], [3.167, 3.465, 13.301], [0.118, 3.728, 13.322], [-1.236, 1.736, 14.673], [-2.614, 2.934, 14.69], [-0.904, 3.536, 14.694], [1.569, 2.678, 15.371], [-0.654, 0.832, 16.028], [-3.686, 2.902, 16.069], [-0.414, 4.466, 16.064], [1.536, 4.481, 17.427], [3.074, 3.598, 17.466], [0.021, 1.745, 17.439], [0.011, 3.515, 17.478], [-3.082, 3.586, 17.568], [-1.544, 4.47, 17.541], [0.469, 4.5, 18.911], [3.643, 2.77, 18.94], [0.524, 0.889, 18.951], [-1.591, 2.702, 19.608], [1.034, 3.636, 20.276], [2.606, 2.713, 20.293], [1.001, 1.813, 20.3]]}, "structure_relaxed_in_r2scan": {"lattice_angstrom": [[4.718, 2.724, 0.0], [-4.718, 2.724, 0.0], [-0.056, -0.005, 35.225]], "species": ["B", "B", "B", "B", "B", "B", "B", "B", "B", "Sc", "B", "B", "B", "Sc", "N", "N", "N", "Ga", "Ga", "Ga", "N", "N", "N", "Al", "Al", "Al", "N", "N", "N", "Ga", "Ga", "Ga", "N", "N", "N", "Al", "Al", "Al", "N", "N", "N", "Ga", "Ga", "Ga", "N", "N", "N", "Al", "Al", "Al", "N", "N", "N", "Ga", "Ga", "Ga", "N", "N", "N", "Al", "Al", "Al", "N", "N", "N", "B", "B", "B", "B", "B", "B", "B", "B", "B", "B", "B", "B", "Sc", "B", "B", "B", "B", "B", "B", "B", "B", "B", "B", "B", "B", "Sc", "B", "B", "B"], "cartesian_positions_angstrom": [[-1.479, 4.499, -13.53], [1.56, 4.634, -13.505], [0.043, 3.616, -13.461], [-0.056, 1.743, -13.515], [-3.15, 3.649, -13.438], [3.127, 3.613, -13.471], [2.348, 1.955, -12.078], [1.851, 3.756, -12.078], [0.534, 2.447, -12.072], [-4.696, 2.716, -11.523], [-1.757, 3.708, -10.652], [-2.324, 2.056, -10.654], [-0.612, 2.387, -10.648], [1.574, 2.725, -10.048], [-3.016, 3.225, -9.871], [-1.288, 1.21, -9.859], [-0.412, 3.718, -9.854], [-0.138, 3.685, -7.939], [-1.463, 0.985, -7.94], [-3.133, 3.484, -7.948], [1.566, 2.718, -7.493], [-0.002, -0.003, -7.224], [-1.58, 2.717, -7.162], [-1.576, 2.72, -5.317], [-0.002, -0.002, -5.35], [1.57, 2.72, -5.46], [-3.152, 3.649, -4.814], [-1.59, 0.89, -4.815], [0.018, 3.623, -4.816], [-3.145, 3.632, -2.846], [-1.573, 0.908, -2.846], [0.0, 3.632, -2.846], [-1.573, 2.724, -2.178], [0.0, 0.0, -2.178], [1.573, 2.724, -2.178], [-1.573, 2.724, -0.286], [0.0, 0.0, -0.286], [1.573, 2.724, -0.286], [-3.145, 3.632, 0.286], [-1.573, 0.908, 0.286], [0.0, 3.632, 0.286], [-3.145, 3.632, 2.252], [-1.573, 0.908, 2.252], [0.0, 3.632, 2.252], [-1.573, 2.724, 2.919], [0.0, 0.0, 2.919], [1.573, 2.724, 2.919], [-1.573, 2.723, 4.835], [-0.001, -0.001, 4.811], [1.572, 2.723, 4.814], [-3.157, 3.636, 5.382], [-1.572, 0.894, 5.382], [0.009, 3.638, 5.382], [0.024, 3.648, 7.352], [1.543, 0.918, 7.352], [3.148, 3.599, 7.353], [-1.574, 2.722, 7.893], [1.572, 2.721, 8.05], [-0.002, -0.003, 8.075], [-1.575, 2.72, 9.735], [1.571, 2.72, 9.982], [-4.72, 2.72, 10.022], [-1.592, 0.979, 10.473], [-3.073, 3.606, 10.473], [-0.058, 3.575, 10.474], [-1.608, 1.639, 11.89], [-2.494, 3.283, 11.889], [-0.622, 3.227, 11.89], [-0.113, 1.827, 13.133], [-1.537, 4.433, 13.137], [-3.078, 1.899, 13.136], [1.42, 0.948, 13.297], [3.181, 3.472, 13.298], [0.111, 3.735, 13.298], [-1.198, 1.726, 14.679], [-2.622, 2.887, 14.68], [-0.909, 3.541, 14.678], [1.566, 2.712, 15.477], [-0.618, 0.853, 16.056], [-3.66, 2.811, 16.057], [-0.448, 4.476, 16.052], [1.576, 4.534, 17.496], [3.114, 3.651, 17.525], [0.01, 1.81, 17.476], [0.014, 3.568, 17.494], [-3.106, 3.645, 17.517], [-1.559, 4.523, 17.501], [0.498, 4.51, 18.943], [3.647, 2.72, 18.954], [0.517, 0.907, 18.948], [-1.6, 2.706, 19.671], [1.066, 3.651, 20.29], [2.608, 2.683, 20.281], [0.994, 1.816, 20.294]]}}], "notes_on_the_results": {"notes": ["in cell 1 the two interfaces together hold much more N than the semiconductor's formula gives, as the search could add and remove atoms; a real contact with less N to draw on could have another barrier", "the search could add or remove atoms at the chemical potentials given, as if from a reservoir, and the interface energy includes what that gained; had the two crystals been their only source, with pure elements left over or the alloy's proportions shifted, the same cells would give 1.42 J/m², or less if those elements reacted in turn"]}, "run_times": ["structure search with the learned potential PET-MAD (94 atoms): 586 s on 16 vCPUs (AMD EPYC).", "r²SCAN relaxation in our DFT code (94 atoms): 92 s on 16 vCPUs (AMD EPYC).", "r²SCAN single point in our DFT code (94 atoms): 256 s on 16 vCPUs (Intel Xeon)."]}